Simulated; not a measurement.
{"formula": "C13H21ClO4", "space_group": "P-1", "property": "refractive index and optical absorption", "method": {"name": "r²SCAN+rVV10 by independent particles, moved to HSE06's gap, without excitons, local fields, phonons or spin–orbit coupling", "program": "dft", "known_error": "In our tests on three crystals of molecules or rare-gas atoms the refractive index was 6 to 9% too high, partly because their relaxed cells are denser than the measured ones."}, "notes": ["The onsets rest on HSE06's gap, which is too narrow in such crystals, and leave out excitons, which lower a real edge and so take back much of that error, or reverse it. In our two tests, that gap lay 0.3 and 0.4 eV above the measured edge of absorption.", "Coordinates of k are in the reciprocal axes of the conventional cell.", "The remaining notes are on the crystal's structure and ground state.", "In a crystal of molecules, the gap in r²SCAN+rVV10 was typically 35 to 45% narrower than by G₀W₀ in our tests."], "caution": "Some of these results are doubtful; see the notes after them.", "structure": {"cell": {"a": 8.529, "b": 8.445, "c": 9.786, "alpha": 101.96, "beta": 102.9, "gamma": 97.78}, "sites": [["C", "2i", 0.0112, 0.4968, 0.3079], ["C", "2i", 0.0577, 0.3812, 0.1911], ["C", "2i", 0.1189, 0.987, 0.7116], ["C", "2i", 0.1883, 0.335, 0.6846], ["C", "2i", 0.2837, 0.0708, 0.7007], ["C", "2i", 0.3184, 0.3015, 0.9304], ["C", "2i", 0.3188, 0.2617, 0.771], ["C", "2i", 0.375, 0.7391, 0.1834], ["C", "2i", 0.3918, 0.8092, 0.7322], ["C", "2i", 0.4134, 0.9242, 0.2438], ["C", "2i", 0.419, 0.7266, 0.5908], ["C", "2i", 0.4259, -0.0031, 0.7784], ["C", "2i", 0.4845, 0.3399, 0.7519], ["H", "2i", 0.0218, 0.0505, 0.6704], ["H", "2i", 0.0492, 0.7104, 0.8759], ["H", "2i", 0.0482, 0.5683, 0.6266], ["H", "2i", 0.088, 0.8603, 0.6458], ["H", "2i", 0.1156, 0.5878, 0.3803], ["H", "2i", 0.1086, 0.4474, 0.1214], ["H", "2i", 0.1193, 0.9843, 0.8226], ["H", "2i", 0.1493, 0.317, 0.2403], ["H", "2i", 0.2027, 0.2472, 0.9466], ["H", "2i", 0.2314, 0.1231, 0.5131], ["H", "2i", 0.2627, 0.6886, 0.2081], ["H", "2i", 0.3353, 0.4347, 0.9698], ["H", "2i", 0.3506, 0.7127, 0.0656], ["H", "2i", 0.367, 0.7855, 0.5066], ["H", "2i", 0.3676, 0.5952, 0.563], ["H", "2i", 0.417, 0.2595, 0.9962], ["H", "2i", 0.4131, 0.9576, 0.3574], ["H", "2i", 0.4307, 0.0269, 0.8935], ["H", "2i", 0.449, 0.2563, 0.399], ["H", "2i", 0.4738, 0.3269, 0.637], ["H", "2i", 0.4901, 0.5281, 0.1973], ["O", "2i", 0.1034, 0.415, 0.7635], ["O", "2i", 0.1651, 0.3216, 0.5542], ["O", "2i", 0.2867, 0.0421, 0.5521], ["O", "2i", 0.3445, 0.7298, 0.8108], ["Cl", "2i", 0.2465, 0.0109, 0.153]], "relaxed_in": "r²SCAN+rVV10", "starting_structure": "a measured one from the Crystallography Open Database"}, "values": {"refractive_index_at_long_wavelengths": 1.6, "electronic_permittivity": 2.55, "refractive_index_at_589_nm": 1.61, "refractive_index_at_589_nm_by_polarisation": {"at 54° from a": 1.57, "at 26° from c": 1.62, "at 35° from b": 1.64}, "birefringence_at_long_wavelengths": 0.065, "birefringence_at_589_nm": 0.068, "abbe_number": 64, "onset_of_direct_absorption_at_1_per_μm_eV": 5.65, "onset_above_band_gap_eV": 0.13, "onset_of_direct_absorption_at_10_per_μm_eV": 6.37, "direct_absorption_at_589_nm_per_μm": 0, "efficiency_of_an_ideal_solar_cell_0.5_μm_thick_by_direct_absorption_percent": 0.0}, "ground_state": {"method": "r²SCAN+rVV10", "program": "dft", "energy_above_hull_meV_per_atom": 139, "magnetic_order": "none"}, "notes_on_the_results": {"notes": ["Every transition is moved up by 1.36 eV, which makes the least direct gap 5.52 eV, as in HSE06. That is also its band gap.", "The transition across r²SCAN+rVV10's least direct gap, at the zone-boundary point k = (0.5, 0.5, −0.5), is forbidden or nearly so: its Kane energy 2|p|²/m is under 0.01 eV. The first transition at that point whose mean Kane energy is 1 eV or more lies 2.55 eV higher.", "Some polarisation reaches 1 per μm at 5.60 eV, but from 5.77 to 6.14 eV none does, and only at 6.36 eV do they all. The first polarisation lies at 31° from b and the last at 35° from c, 80° apart. In between, the strongest absorption falls back to 0.00 per μm, at 5.94 eV.", "Up to 13 eV, the mean ε₂, smoothed by 0.1 eV, has peaks of 0.42 at 6.4 eV, 1.3 at 8.1 eV and 1.5 at 8.6 eV.", "A weaker band lies below the main absorption, and the onset at 1 per μm may be either's.", "The remaining notes are on the crystal's structure and ground state.", "Its volume ends 7% smaller than in the measured structure from which it began. The calculation leaves out thermal and zero-point expansion."]}, "run_times": {"this_property": ["HSE06 single point with band energies (78 atoms, 12 k-points, bands at 7 k-points): 33 s on 32 vCPUs (Intel Xeon).", "r²SCAN+rVV10 single point with independent-particle optics (78 atoms, 36 k-points, 276 bands, k·p interpolation between the k-points): 59 s on 16 vCPUs (Intel Xeon).", "r²SCAN+rVV10 single point with independent-particle optics (78 atoms, 36 k-points, 1 k-point for the optics, 112 empty bands): 50 s on 16 vCPUs (Intel Xeon).", "Together these used 47 vCPU-minutes."]}}